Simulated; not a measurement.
{"formula": "La4CoO8", "space_group": "C2/c", "property": "lattice thermal conductivity", "of": {"temperature_K": 300}, "method": {"name": "harmonic phonons by finite displacements in r²SCAN+U", "program": "Our DFT code for the forces and phonopy 4.13 for the interpolation, with our own scripts for the force constants and sums", "known_error": "In our tests of r²SCAN, 11 of 136 crystals with a measured structure had an imaginary mode, and in 7 crystals whose lowest mode was at 20i to 73i cm⁻¹, VASP's lay within 9 cm⁻¹ of it."}, "notes": ["The remaining notes are on the crystal's structure and ground state.", "In our tests on oxides, the gap in r²SCAN with a U missed measured ones by 0.5 eV on average, and was about as often too wide as too narrow.", "r²SCAN+U can choose the wrong magnetic order, or give one to a crystal that really has none."], "caution": "Some of these results are doubtful; see the notes after them.", "values": {"conductivity_W_per_m_K": null}, "structure": {"cell": {"a": 7.537, "b": 7.539, "c": 13.313, "beta": 106.32}, "sites": [["La", "8f", 0.1869, 0.1243, 0.1159], ["La", "8f", 0.1939, 0.3868, 0.617], ["Co", "4e", 0, 0.3729, 0.25], ["O", "4e", 0, 0.1311, 0.25], ["O", "4e", 0, 0.6143, 0.25], ["O", "8f", 0.0727, 0.3713, 0.4094], ["O", "8f", 0.1209, 0.102, 0.9386], ["O", "8f", 0.2437, 0.3719, 0.2541]], "relaxed_in": "r²SCAN+U (U = 2.3 eV on Co)", "starting_structure": "a calculated one from the Alexandria database"}, "ground_state": {"method": "r²SCAN+U", "program": "our DFT code", "energy_above_hull_meV_per_atom": 63, "magnetic_order": "ferromagnetic", "kind_of_order_is_decided_in_this_method": false}, "notes_on_the_results": {"notes": ["No conductivity was calculated, since the Boltzmann equation needs every phonon to be real.", "There are imaginary modes at 4 of the 6 wavevectors that were calculated. The lowest calculated mode is 25i cm⁻¹ at Γ. It has 69% of its kinetic energy on O and 31% on La. O moves furthest. So the crystal would distort at 0 K, unless zero-point motion prevents it. Heat can make such a structure stable, which harmonic phonons can't show.", "The remaining notes are on the crystal's structure and ground state.", "The crystal's relaxation began in space group I4_1/amd with 26 atoms in the primitive cell, and didn't keep that symmetry.", "The magnetic order is undecided, since the lowest states are too close to rank with confidence.", "The gap depends on the order: in r²SCAN+U and on the same k-points, another state, with opposed spins and no net moment, has a gap that is 0.14 eV wider."]}, "run_times": {"this_property": ["Our DFT code, r²SCAN+U single point, 182 runs (spin-polarised): from 69 s (52 atoms, 32 k-points) to 11 min (104 atoms, 16 k-points) on 16 vCPUs, summing to 15 h.", "Our DFT code, PBEsol+U single point, 4 runs (spin-polarised): from 21 s (52 atoms, 12 k-points) to 79 s (52 atoms, 60 k-points) on 16 vCPUs (Intel Xeon), summing to 2.7 min.", "Our DFT code, PBEsol+U search for the lowest filling of the orbitals (52 atoms, 4 k-points, spin-polarised, light settings): 4.0 min on 16 vCPUs (Intel Xeon).", "Our DFT code, PBEsol+U relaxation (52 atoms, 12 k-points, spin-polarised, 6 steps): 72 s on 16 vCPUs (Intel Xeon).", "Our DFT code, PBEsol+U single point with band energies, 2 runs (26 atoms, 120 k-points, spin-polarised): 66 s (bands at 43 k-points) and 80 s (bands at 119 k-points) on 16 vCPUs (Intel Xeon).", "Our DFT code, PBEsol+U DFPT permittivity and Born charges with their ground state (26 atoms, 75 k-points, further k-points of its own for the field's response, spin-polarised): 2.3 min on 16 vCPUs (AMD EPYC).", "phonopy, phonon spectrum and thermal properties from given force constants (26 atoms): 7 s on 4 vCPUs (AMD EPYC).", "phonopy, phonon density of states from given force constants (26 atoms): 3 s on 4 vCPUs (AMD EPYC).", "Together these used 239 vCPU-hours."]}}